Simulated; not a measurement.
{"formula": "Zn3BeTe4", "space_group": "I-42m", "property": "surface energy and band edges", "of": {"face": "(1 1 0)", "terminations": ["ZnBeTe2, with Te at 2.00 Å beneath it as cut", "Te, with 2 Zn at 0.11 Å beneath it as cut"]}, "method": {"name": "r²SCAN+rVV10 on a slab, with HSE06 for the band edges that are marked so", "program": "dft", "known_error": "In our tests on ten faces, ionisation energies were on average 0.4 eV off in HSE06 and 0.8 in r²SCAN, and up to 1.1 and 1.7 too low (MgO), and seven faces' affinities 0.3 and 0.4 eV off on average, and up to 0.9 and 1.2; the surface energy is untested."}, "notes": ["The band edges are the crystal's own, and leave out the face's states in the gap, which either side may hold.", "The cut breaks 6.0 Zn–Te (2.62 to 2.64 Å) and 2.0 Be–Te (2.46 Å) bonds per nm², for the two new faces together.", "The slab's two sides differ, so its energy and stress are their means, and any pair of numbers is in the order of the terminations.", "The slab is bare and stoichiometric. A learned potential (PET-OMat) chose its cut and starting positions, from which r²SCAN+rVV10 relaxed it, with its middle held. A reconstruction may have been missed.", "The remaining notes are on the crystal's structure and ground state.", "The gap in r²SCAN+rVV10 is typically 20 to 30% too narrow, by our tests.", "With spin–orbit coupling a gap in r²SCAN+rVV10 is usually too narrow, so it needn't be nearer the real one than the gap without."], "structure": {"cell": {"a": 5.972, "c": 11.918}, "sites": [["Zn", "2a", 0, 0, 0], ["Zn", "4d", 0, 0.5, 0.25], ["Be", "2b", 0, 0, 0.5], ["Te", "8i", 0.2368, 0.2368, 0.3802]], "relaxed_in": "r²SCAN+rVV10", "starting_structure": "a calculated one from the Alexandria database", "slab": {"atoms": 40, "thickness_A": 21.1, "surface_cell": {"a": 7.3, "b": 7.3, "gamma": 109.4}}}, "values": {"mean_surface_energy_J_per_m2": 0.47, "ionisation_energy_eV": [5.43, 5.36], "electron_affinity_eV": [3.14, 3.07], "ionisation_energy_hse06_eV": [5.68, 5.6], "electron_affinity_hse06_eV": [2.89, 2.81], "empty_surface_states_below_conduction_bottom_eV": 0.17, "mean_tensile_surface_stress_averaged_over_directions_N_per_m": 0.3, "outer_atoms_move_out_from_slab_middle_A": [{"Zn": -0.5, "Be": -0.51, "Te": 0.21}, {"Te": 0.17}]}, "ground_state": {"method": "r²SCAN+rVV10", "program": "dft", "energy_above_hull_meV_per_atom": 6, "magnetic_order": "none"}, "notes_on_the_results": {"notes": ["The values leave out spin–orbit coupling, which takes the crystal's gap from 2.29 to 2.02 eV, and can move both band edges."]}, "run_times": {"this_property": ["The learned potential PET-OMat, first guess at the structure, which DFT may not use (8 atoms): 12 s on 4 vCPUs (AMD EPYC).", "The learned potential PET-OMat, screening and relaxations of candidate slabs, 3 runs (at most 128 atoms): from 47 s (1 face) to 4.3 min (13 faces) on 16 vCPUs (AMD EPYC), summing to 6.1 min.", "r²SCAN+rVV10 single point, 6 runs (cell with vacuum): from 14 s (40 atoms, 3 k-points) to 45 s (64 atoms, 8 k-points) on 16 vCPUs (AMD EPYC), summing to 2.5 min.", "r²SCAN+rVV10 single point, 7 runs: from 9 s (8 atoms, 54 k-points) to 42 s (24 atoms, 16 k-points, cell with vacuum) on 4 vCPUs (AMD EPYC), summing to 2.6 min.", "r²SCAN+rVV10 relaxation in a fixed cell, 6 runs (cell with vacuum): from 14 s (32 atoms, 9 k-points, 2 steps) to 33 s (64 atoms, 3 k-points, 5 steps) on 16 vCPUs (AMD EPYC), summing to 2.2 min.", "r²SCAN+rVV10 single point with band energies, 3 runs (cell with vacuum): from 43 s (40 atoms, 9 k-points, bands at 13 k-points) to 3.0 min (64 atoms, 8 k-points, bands at 18 k-points) on 16 vCPUs (AMD EPYC), summing to 4.5 min.", "r²SCAN+rVV10 single point with band energies, 2 runs (8 atoms, bands at 1 k-point): 8 s (32 k-points) and 9 s (75 k-points) on 4 vCPUs (AMD EPYC).", "HSE06 single point with band energies (8 atoms, 75 k-points, bands at 4 k-points): 19 s on 16 vCPUs (AMD EPYC).", "HSE06 single point, 3 runs (cell with vacuum): from 23 s (24 atoms, 4 k-points) to 87 s (40 atoms, 3 k-points) on 16 vCPUs (AMD EPYC), summing to 2.6 min.", "Together these used 5.1 vCPU-hours.", "These runs were for 3 cuts of its faces together."]}}